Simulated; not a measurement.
{"formula": "Cu8AuZn4", "space_group": "Pmm2", "property": "relaxed structure and formation energy", "method": {"name": "r²SCAN", "program": "dft", "known_error": "On alloys and other crystals with few anions or none in our tests, it missed measured formation enthalpies by 0.05 eV per atom and volumes by 1.5% on average. Its competing phases and elements may have used any of our builds. Put on one zero, their energies agreed within 0.13 meV per atom in nine of ten, but about one magnetic run in fifty ended in another state."}, "notes": ["A learned potential took the relaxation's first steps, and DFT finished it. No distortion of lower symmetry was looked for, except any that an order of spins or orbitals brings, so the crystal may be unstable against one.", "The values with spin–orbit coupling rest on a further run, with no atom moved. All the others leave it out.", "The hull is built from a list of measured and predicted phases of these elements, in the same method. Most of those were relaxed by a learned potential and then loosely by DFT, which in a few left the potential's cell as it was.", "In our tests the cohesive energies of 22 transition metals missed by 0.4 eV per atom on average, and a compound carries its elements' errors in proportion.", "The states at the Fermi level are averaged over about 0.1 eV.", "A label such as Cu1 counts that element's sites, in the structure's order.", "The formation energy is relative to fcc Cu, fcc Au and hcp Zn.", "Our list of phases has no other structure of this formula, so none was compared."], "caution": "Some of these results are doubtful; see the notes after them.", "values": {"formation_energy_eV_per_atom": -0.03, "energy_above_hull_meV_per_atom": 72, "cohesive_energy_eV_per_atom": 3.14, "band_gap_eV": 0.0, "states_at_fermi_level_per_eV_per_atom": 0.27, "unenhanced_sommerfeld_coefficient_mJ_per_K2_per_mol_of_atoms": 0.64, "density_g_per_cm3": 9.6, "volume_Å3_per_atom": 12.87, "magnetic_order": "none", "formation_energy_with_spin_orbit_eV_per_atom": -0.033, "band_gap_with_spin_orbit_eV": 0.0, "states_at_fermi_level_with_spin_orbit_per_eV_per_atom": 0.28, "dimensions_of_bonding": 3, "is_polar": true, "nearest_neighbours_Å": {"Cu–Zn": 2.42, "Cu–Cu": 2.43, "Cu–Au": 2.53}, "neighbours": {"Cu1": "4 Cu (2 at 2.51 and 2 at 2.69 Å), 6 Zn (2 at 2.51 and 4 at 2.64 Å) and 1 Au at 2.53 Å", "Cu2": "8 Cu (2 at 2.43, 4 at 2.52 and 2 at 2.69 Å) and 4 Zn (2 at 2.49 and 2 at 2.72 Å) [anticuboctahedron]", "Cu3": "6 Cu (2 at 2.51, 2 at 2.63 and 2 at 2.69 Å) and 6 Zn (4 at 2.56 and 2 at 2.74 Å) [anticuboctahedron]", "Cu4": "8 Cu (4 at 2.50, 2 at 2.60 and 2 at 2.69 Å) and 2 Au at 2.76 Å", "Cu5": "6 Zn (2 at 2.42 and 4 at 2.48 Å) and 4 Cu (2 at 2.43 and 2 at 2.69 Å)", "Cu6": "2 Zn at 2.43 Å, 8 Cu (4 at 2.50, 2 at 2.69 and 2 at 2.74 Å) and 2 Au at 2.63 Å [anticuboctahedron]", "Cu7": "8 Cu (4 at 2.52, 2 at 2.63 and 2 at 2.69 Å) and 4 Zn (2 at 2.59 and 2 at 2.66 Å) [anticuboctahedron]", "Cu8": "6 Zn (4 at 2.47 and 2 at 2.84 Å) and 6 Cu (2 at 2.60, 2 at 2.69 and 2 at 2.74 Å)", "Au": "5 Cu (1 at 2.53, 2 at 2.63 and 2 at 2.76 Å), 2 Au at 2.69 Å and 4 Zn at 2.92 Å", "Zn1": "8 Cu (2 at 2.42, 2 at 2.43 and 4 at 2.47 Å) and 2 Zn at 2.69 Å", "Zn2": "10 Cu at 2.48 to 2.84 Å and 2 Zn at 2.69 Å", "Zn3": "10 Cu at 2.49 to 2.59 Å and 2 Zn at 2.69 Å [anticuboctahedron]", "Zn4": "6 Cu (4 at 2.64 and 2 at 2.74 Å), 2 Zn at 2.69 Å and 4 Au at 2.92 Å"}, "lowest_mixture_of_other_formulas": [{"formula": "Cu3Zn", "space_group": "Pm-3m", "share_of_atoms": 0.769, "formation_energy_eV_per_atom": -0.076, "structure_is_by_analogy": true}, {"formula": "CuAuZn2", "space_group": "I-4m2", "share_of_atoms": 0.154, "formation_energy_eV_per_atom": -0.172, "structure_is_from": "Alexandria"}, {"formula": "AuZn", "space_group": "P2_13", "share_of_atoms": 0.077, "formation_energy_eV_per_atom": -0.232, "structure_is_by_analogy": true}], "energy_above_that_mixture_meV_per_atom": 72}, "structure": {"cell": {"a": 2.69, "b": 4.125, "c": 15.076}, "sites": [["Cu", "1a", 0, 0, 0], ["Cu", "1a", 0, 0, 0.2798], ["Cu", "1b", 0, 0.5, 0.0948], ["Cu", "1b", 0, 0.5, 0.7106], ["Cu", "1c", 0.5, 0, 0.4144], ["Cu", "1c", 0.5, 0, 0.6825], ["Cu", "1d", 0.5, 0.5, 0.245], ["Cu", "1d", 0.5, 0.5, 0.5631], ["Au", "1a", 0, 0, 0.8322], ["Zn", "1a", 0, 0, 0.5481], ["Zn", "1b", 0, 0.5, 0.3971], ["Zn", "1c", 0.5, 0, 0.1407], ["Zn", "1d", 0.5, 0.5, 0.9367]], "relaxed_in": "r²SCAN", "before_relaxation": {"source": "a calculated one from the Alexandria database", "space_group": "Pmm2", "cell": {"a": 2.726, "b": 4.166, "c": 15.521}, "sites": [["Cu", "1a", 0, 0, 0], ["Cu", "1a", 0, 0, 0.2811], ["Cu", "1b", 0, 0.5, 0.0925], ["Cu", "1b", 0, 0.5, 0.6769], ["Cu", "1c", 0.5, 0, 0.4212], ["Cu", "1c", 0.5, 0, 0.6923], ["Cu", "1d", 0.5, 0.5, 0.2384], ["Cu", "1d", 0.5, 0.5, 0.5298], ["Au", "1a", 0, 0, 0.8351], ["Zn", "1a", 0, 0, 0.5593], ["Zn", "1b", 0, 0.5, 0.3831], ["Zn", "1c", 0.5, 0, 0.1402], ["Zn", "1d", 0.5, 0.5, 0.9363]]}}, "notes_on_the_results": {"notes": ["The crystal's relaxation moved far from the starting structure.", "The CuAuZn₂ in the mixture lies 15 meV per atom below a measured form, which is in space group Fm-3m (COD 1510118).", "The AuZn in the mixture lies 10 meV per atom below a measured form, which is in space group Pm-3m (COD 1510322).", "No lower state came from starting with parallel spins."]}, "run_times": {"relaxation_and_ground_state": ["The learned potential PET-MAD, first guess at the structure, which DFT may not use (13 atoms): 13 s on 4 vCPUs (AMD EPYC).", "r²SCAN single point, 4 runs (13 atoms): from 19 s (48 k-points, spin-polarised) to 36 s (196 k-points, spin-polarised, light settings) on 4 vCPUs (AMD EPYC), summing to 1.8 min.", "r²SCAN single point (13 atoms, 504 k-points): 24 s on 16 vCPUs (Intel Xeon).", "r²SCAN relaxation, 2 runs (13 atoms): 24 s (504 k-points, 5 steps) and 43 s (224 k-points, 10 steps) on 16 vCPUs.", "r²SCAN single point with band energies (13 atoms, 264 k-points, bands at 246 k-points): 21 s on 16 vCPUs (Intel Xeon).", "r²SCAN single point with density of states (13 atoms, 126 k-points, 1,008-point k-mesh for the density of states): 30 s on 16 vCPUs (Intel Xeon).", "r²SCAN+SOC single point with density of states (13 atoms, 126 k-points, 1,008-point k-mesh for the density of states): 2.0 min on 16 vCPUs (Intel Xeon).", "Together these used 78 vCPU-minutes."]}}